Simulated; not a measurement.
{"series": "Core levels after a step on Si(100)-(2×1), with one H on each dimer atom: MCl₄ binds at Si–H and loses Cl as HCl", "what_changes": "the central atom M", "about": "These values are gathered from the members' own records, and the series may have further members that aren't given here. A pair of members is compared in the methods that have both. The methods disagree on it if two put it in opposite orders, each by more than any stated margin, and it's otherwise too close to tell if one is within that margin. Signs are counted likewise. A percentage is null where the mean size is within the margin. Agreement between methods doesn't show that they're right.", "quantities": [{"quantity": "Cl 2p3/2 binding energy from the clean face's vacuum level, in eV", "methods_and_checks": ["Plane-wave PAW DFT in VASP 6.6.1, as the difference of total energies with and without a core hole, corrected on a surface for the hole's periodic images. Each functional takes the same structure, which r²SCAN+rVV10 in our DFT code relaxed, mostly from a learned potential's proposal. Each element's binding energies are tied to one measured line, so the functionals' agreement on their size shows little, and it's their changes between members that test them. The runs have a frozen core, and on our test molecules r²SCAN's 2p shifts of Al, Si, P and S were on average 6 to 7% larger than all-electron PySCF's, by up to 0.6 eV, and some metals' were off by as large a share or more. A small shift whose initial- and final-state parts nearly cancel can be off by a larger one. A member with unlike atoms of an element gives the sort that its note names. Unless the quantity names an element, that atom can be of another element from one member to the next, as the one that binds comes first. Outside metals each face has its own zero, its vacuum level, so a change of binding energy between faces includes that of their potentials, and spectra wouldn't show it as it stands. Members can differ in their site and coverage, and their own records have the known errors."], "members": [{"member": "Hf", "note": "2p3/2 of Cl in Cl3Hf, bonded to Hf; its own record has a doubt; its sort is unchecked against measurements. Its energy was slow to settle, probably as electrons drifted into a level that the hole pulls down, so every functional's value may include some or all of that transfer.", "r²SCAN": 204.42, "HSE06": 204.46, "PBEsol": 204.39}, {"member": "Si", "note": "2p3/2 of Cl in Cl3Si, bonded to Si; its sort is unchecked against measurements", "r²SCAN": 204.49, "HSE06": 204.46, "PBEsol": 204.42}, {"member": "Zr", "note": "2p3/2 of Cl in Cl3Zr, bonded to Zr; its sort is unchecked against measurements", "r²SCAN": 204.18, "HSE06": 204.22, "PBEsol": 204.15}], "agreement": {"margin": 0.1, "all methods": {"on_each_member's_sign": {"agree": 3, "disagree": 0}, "on_each_pair's_order": {"agree": 2, "disagree": 0, "too_close_to_tell": 1}}, "HSE06 against r²SCAN": {"on_each_member's_sign": {"agree": 3, "disagree": 0}, "on_each_pair's_order": {"agree": 2, "disagree": 0, "too_close_to_tell": 1}, "mean_difference": 0.0167, "mean_absolute_difference_as_percent_of_the_mean_size": 0.0, "mean_absolute_difference_in_changes_between_members_as_percent_of_their_mean_size": 22.6}, "PBEsol against r²SCAN": {"on_each_member's_sign": {"agree": 3, "disagree": 0}, "on_each_pair's_order": {"agree": 2, "disagree": 0, "too_close_to_tell": 1}, "mean_difference": -0.0433, "mean_absolute_difference_as_percent_of_the_mean_size": 0.0, "mean_absolute_difference_in_changes_between_members_as_percent_of_their_mean_size": 12.9}}}, {"quantity": "shift from the substrate's own line, of a surface atom that the species has changed, in eV", "methods_and_checks": ["Plane-wave PAW DFT in VASP 6.6.1, as the difference of total energies with and without a core hole, corrected on a surface for the hole's periodic images. Each functional takes the same structure, which r²SCAN+rVV10 in our DFT code relaxed, mostly from a learned potential's proposal. Each element's binding energies are tied to one measured line, so the functionals' agreement on their size shows little, and it's their changes between members that test them. The runs have a frozen core, and on our test molecules r²SCAN's 2p shifts of Al, Si, P and S were on average 6 to 7% larger than all-electron PySCF's, by up to 0.6 eV, and some metals' were off by as large a share or more. A small shift whose initial- and final-state parts nearly cancel can be off by a larger one. A member with unlike atoms of an element gives the sort that its note names. Unless the quantity names an element, that atom can be of another element from one member to the next, as the one that binds comes first. Outside metals each face has its own zero, its vacuum level, so a change of binding energy between faces includes that of their potentials, and spectra wouldn't show it as it stands. Members can differ in their site and coverage, and their own records have the known errors."], "members": [{"member": "Hf", "note": "2p3/2 of surface Si bonded to 3 Si, and to Hf of the species; its sort is unchecked against measurements", "r²SCAN": -0.21, "HSE06": -0.17, "PBEsol": -0.18}, {"member": "Si", "note": "2p3/2 of surface Si bonded to 3 Si, and to Si of the species; its sort is unchecked against measurements", "r²SCAN": 0.21, "HSE06": 0.23, "PBEsol": 0.2}, {"member": "Zr", "note": "2p3/2 of surface Si bonded to 3 Si, and to Zr of the species; its sort is unchecked against measurements", "r²SCAN": -0.22, "HSE06": -0.19, "PBEsol": -0.2}], "agreement": {"margin": 0.1, "all methods": {"on_each_member's_sign": {"agree": 3, "disagree": 0}, "on_each_pair's_order": {"agree": 2, "disagree": 0, "too_close_to_tell": 1}}, "HSE06 against r²SCAN": {"on_each_member's_sign": {"agree": 3, "disagree": 0}, "on_each_pair's_order": {"agree": 2, "disagree": 0, "too_close_to_tell": 1}, "mean_difference": 0.03, "mean_absolute_difference_as_percent_of_the_mean_size": 14.1, "mean_absolute_difference_in_changes_between_members_as_percent_of_their_mean_size": 4.7}, "PBEsol against r²SCAN": {"on_each_member's_sign": {"agree": 3, "disagree": 0}, "on_each_pair's_order": {"agree": 2, "disagree": 0, "too_close_to_tell": 1}, "mean_difference": 0.0133, "mean_absolute_difference_as_percent_of_the_mean_size": 9.4, "mean_absolute_difference_in_changes_between_members_as_percent_of_their_mean_size": 9.3}}}]}